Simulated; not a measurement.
{"formula": "Hf3ZrO8", "space_group": "I-42m", "property": "pair of antisites", "of": {"defect": "Hf and Zr on each other's sites", "charge": 0}, "method": {"name": "r²SCAN supercell, relaxed in a fixed cell", "program": "dft", "known_error": "It wasn't checked against measurement; in seven tests a larger cell changed it by up to 0.34 eV, and may change it by more where the two atoms aren't neighbours or leave their sites."}, "notes": ["Two nearby atoms of unlike elements, from among Hf and Zr, were exchanged in a supercell of 96 atoms that repeats every 10.1 Å, and all atoms were relaxed in the fixed cell.", "Only the neutral defect was calculated, though in a crystal with a gap a charged one may cost less.", "An element's sites are numbered in the order in which the structure lists them.", "The values leave out spin–orbit coupling.", "The remaining notes are on the crystal's structure and ground state.", "The gap in r²SCAN is typically 20 to 30% too narrow, by our tests."], "caution": "Some of these results are doubtful; see the notes after them.", "structure": {"cell": {"a": 5.067, "c": 10.419}, "sites": [["Hf", "2a", 0, 0, 0], ["Hf", "4d", 0, 0.5, 0.25], ["Zr", "2b", 0, 0, 0.5], ["O", "8i", 0.2487, 0.2487, 0.0985], ["O", "8i", 0.2498, 0.2498, 0.3478]], "relaxed_in": "r²SCAN", "starting_structure": "an ordered model of a disordered alloy, made by putting other elements into a structure from the Materials Project or the Crystallography Open Database and relaxing it with the learned potential PET-OMat"}, "values": {"energy_to_exchange_two_nearby_atoms_eV": 0.0}, "ground_state": {"method": "r²SCAN", "program": "dft", "energy_above_hull_meV_per_atom": 43, "magnetic_order": "none"}, "notes_on_the_results": {"notes": ["Another defect let the crystal relax to a form that is 22 meV per atom lower, so the crystal is unstable at 0 K, and these numbers are for the undistorted form.", "The cheapest pair is Hf2–Zr (3.63 Å), whose exchange takes 0.00 eV.", "The mean distance to the atoms that were nearest to each site goes from 2.06 to 2.07 Å with Zr on Hf2's site (4 O) and from 2.07 to 2.06 Å with Hf on Zr's site (4 O).", "The crystal's gap in r²SCAN is 5.04 eV, and the swap leaves no level deep in it, and no free electrons or holes.", "A learned potential (PET-OMat) gave DFT its first guesses, and found no other low minimum by pushing the atoms around this pair, leaving aside any in which it goes back. Also relaxed: Hf1–Zr (3.58 Å), at the same energy."]}, "run_times": {"this_property": ["The learned potential PET-OMat, relaxations of a supercell with an antisite pair (96 atoms, 2 defect positions): 43 s on 16 vCPUs (Intel Xeon).", "r²SCAN relaxation in a fixed cell, 3 runs (96 atoms, 9 k-points): from 41 s (3 steps) to 65 s (4 steps) on 16 vCPUs (AMD EPYC), summing to 2.7 min.", "r²SCAN single point, 6 runs (96 atoms): from 63 s (16 k-points) to 1.9 min (9 k-points, spin-polarised) on 16 vCPUs (AMD EPYC), summing to 8.6 min.", "r²SCAN single point, 2 runs (12 atoms): 10 s (72 k-points) and 12 s (128 k-points) on 4 vCPUs (AMD EPYC).", "Together these used 3.2 vCPU-hours.", "Its runs, timed or not, include those on the perfect crystal."]}}